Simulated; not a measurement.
{"formula": "Ni3As2Se2", "space_group": "C2/m", "property": "plasma frequency and Fermi velocity", "method": {"name": "r²SCAN", "program": "The DFT code and BoltzTraP2 26.3.1", "known_error": "In our tests on 28 metals, its plasma frequencies missed the measured ones by 13% in the median and were mostly too high, most of all in the magnets Fe and FeSn, at 1.7 and 2.6 times the measured."}, "notes": ["BoltzTraP2 interpolated the bands from 520 irreducible k-points. The sums over the Fermi surface are at 300 K, without spin–orbit coupling. The plasma frequency is Drude's, unscreened. All electrons are taken to have one mean free path λ, which isn't calculated. Correlations that make electrons heavier are left out."], "structure": {"cell": {"a": 11.514, "b": 3.615, "c": 6.191, "beta": 120.53}, "sites": [["Ni", "2a", 0, 0, 0], ["Ni", "4i", 0.263, 0, 0.2785], ["As", "4i", 0.358, 0, 0.0138], ["Se", "4i", 0.1156, 0, 0.4538]], "relaxed_in": "r²SCAN", "starting_structure": "a calculated one from the Alexandria database"}, "values": {"plasma_frequency_eV": 4.19, "rms_fermi_velocity_1e5_m_per_s": 4.37, "resistivity_times_mean_free_path_1e-16_ohm_m2": 13.4, "lowest_plasma_frequency_eV": 3.14, "highest_plasma_frequency_eV": 4.86, "resistivity_times_mean_free_path_along_best_axis_1e-16_ohm_m2": 10.4, "resistivity_times_mean_free_path_along_worst_axis_1e-16_ohm_m2": 21.0}, "ground_state": {"method": "r²SCAN", "program": "dft", "energy_above_hull_meV_per_atom": 47, "magnetic_order": "none"}, "notes_on_the_results": {"notes": ["The plasma frequency is 4.86 eV at 5° from [10−1], 4.39 along b and 3.14 at 25° from the normal to the ab plane, with a root mean square of 4.19. On their own k-mesh, these sums have 0.56 states per eV and atom at the Fermi level.", "The resistivity times λ is 10.4 × 10⁻¹⁶ Ω m² at 6° from [10−1], 12.4 along b and 21.0 at 26° from the normal to the ab plane, with a harmonic mean of 13.4."]}, "run_times": {"this_property": ["r²SCAN single point with band energies, 3 runs (7 atoms, 480 k-points): from 10 s (bands at 218 k-points) to 16 s (bands at 520 k-points) on 16 vCPUs (AMD EPYC), summing to 40 s.", "BoltzTraP2, band interpolation and Boltzmann transport, 2 runs (7 atoms, 6 bands): 5 s (218 irreducible k-points) and 6 s (520 irreducible k-points) on 4 vCPUs (AMD EPYC).", "Together these used 11 vCPU-minutes."]}}